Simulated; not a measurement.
{"formula": "TiMo7", "space_group": "R-3m", "property": "optical response and colour of a metal", "method": {"name": "r²SCAN", "program": "dft", "known_error": "In our tests on 21 metals, its reflectance near 633 nm missed the measured one by 4 percentage points in the median, but by 19 to 28 in copper, TiN and AuAl₂, and in an earlier test by 38 in VN."}, "notes": ["The spectrum is that of independent particles, without local fields or spin–orbit coupling. The free electrons' damping isn't calculated, but taken as 0.1 eV. The transitions between bands are smeared by 0.1 eV, and their lifetimes, which would smooth peaks and dips, are left out.", "A reflectance is a flat surface's at normal incidence, and the colour is that of its mirror reflection in daylight. They and ε are means over polarisations. The film is free-standing and has that mean ε, and the sunlight is AM1.5G. The sphere is far smaller than the wavelength, and a value for a range is a mean over photon energy. The dip is the lowest clear local minimum from 390 to 750 nm, and its place is only rough.", "The lowest plasmon is taken as the first energy at which ε₁ rises through zero with an ε₂ under 2, or under 5 if that zero is sharp. The strongest peak of energy loss can lie far higher. Over 8 eV ε₁ often grazes zero, so the plasmon can be many eV wide, and another zero could have counted. Its energy hasn't been tested against measurement."], "values": {"unscreened_plasma_energy_of_free_electrons_eV": 6.28, "least_unscreened_plasma_energy_over_polarisations_eV": 6.15, "polarisation_of_plasmon_and_onset": "none, as they are those of the mean ε", "lowest_plasmon_eV": 11.12, "interband_onset_eV": null, "reflectance_percent": {"450 nm": 58, "550 nm": 60, "633 nm": 62, "650 nm": 63}, "permittivity_at_633_nm": {"ε1": -3.2, "ε2": 31}, "dip_in_reflectance": {"wavelength_nm": 400, "reflectance_percent": 55}, "interband_ε2": {"0.5 eV": 88, "0.75 eV": 44, "1 eV": 35, "1.25 eV": 38, "1.5 eV": 37, "2 eV": 30, "3 eV": 23, "5 eV": 18}, "plasmonic_quality_−ε1/ε2_at_633_nm": 0.1, "colour_CIELAB": {"L*": 82, "a*": 1, "b*": 2, "C*": 2}, "sunlight_absorbed_by_an_opaque_piece_percent": 33, "daylight_through_a_10_nm_film_percent": 15, "width_of_hyperbolic_range_eV": 0.0, "absorption_of_a_small_sphere_in_water_um2_per_um3": {"400 to 700 nm": 9.9, "700 to 1350 nm": 3.7}, "mean_interband_ε2_from_800_to_2500_nm": 44}, "structure": {"cell": {"a": 8.897, "c": 10.933}, "sites": [["Ti", "6c", 0, 0, 0.127], ["Mo", "6c", 0, 0, 0.377], ["Mo", "18h", 0.1663, 0.8337, 0.4576], ["Mo", "18h", 0.1663, 0.8337, 0.7083]], "relaxed_in": "r²SCAN", "starting_structure": "a calculated one from the Alexandria database"}, "ground_state": {"method": "r²SCAN", "program": "dft", "energy_above_hull_meV_per_atom": 10, "magnetic_order": "none"}, "notes_on_the_results": {"notes": ["The free electrons' plasma energy is 6.28 eV (6.2 across c and 6.5 along c). The mean ε₁ first rises through zero at 2.92 eV, but with an ε₂ of 23 that is too damped to count as a plasmon. The lowest zero that is sharp, or has little loss, is the plasmon at 11.12 eV.", "Up to 8 eV, the mean ε₂ of the transitions between bands has a local peak of 4.9 at 7.8 eV. It is already over 1 at 0.3 eV, the lowest energy that is looked at, so no onset is given. A clear window, in which it stays under 1 just above the plasmon, is looked for only where the plasmon lies under 5 eV.", "The absorption of a small sphere of it in water has no strong, clear peak between 0.5 and 5 eV, but rises to 23 μm² per μm³ by 5 eV. The sphere's plasmon needs ε₁ near −3.5 and a small ε₂.", "From 2.22 eV to 2.55 eV, ε₁ is negative for one polarisation and positive for another, and that is the widest of several such stretches. But to count as hyperbolic it has to be larger in size than ε₂ in both, and no such range is 0.05 eV wide. Within that stretch it comes nearest at 2.36 eV, where ε is −1.9 + 28i across c and 0.83 + 27i along c."]}, "run_times": {"this_property": ["r²SCAN single point with independent-particle optics (16 atoms, 256 k-points, 268 bands, k·p interpolation between the k-points): 6.3 min on 4 vCPUs (Intel Xeon)."]}}